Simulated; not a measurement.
{"formula": "TiRh", "space_group": "P4/mmm", "property": "sound speeds, the Debye temperature, and rough estimates of the thermal conductivity", "method": {"name": "Christoffel's equation for sound, starting from the crystal as relaxed in LDA", "program": "dft", "run_in": "LDA", "by_quantity": ["Debye temperature, longitudinal speed of sound, transverse speed of sound: LDA, from the elastic constants"], "in_general": "The elastic constants, from strained cells in the ground state's own method, give the speeds and the Debye temperature. Cahill's model gives the conductivity of a glass, and Slack's formula a rough one for the crystal, with no scattering calculated and the anharmonicity guessed from Poisson's ratio. In our test on 51 measured crystals, with r²SCAN's elastic constants, Slack's was typically off by a factor of 2.6, either way. The ground state's own program gives the stresses. Our own scripts fit the elastic constants to them, and apply the published formulas."}, "structure": {"cell": {"a": 2.894, "c": 3.357}, "sites": [["Ti", "1a", 0, 0, 0], ["Rh", "1d", 0.5, 0.5, 0.5]], "relaxed_in": "LDA", "starting_structure": "a calculated one from the Materials Project"}, "values": {"longitudinal_sound_speed_of_a_polycrystal_in_km/s": 5.82, "shear_sound_speed_of_a_polycrystal_in_km/s": 2.52, "Debye_mean_of_the_sound_speeds_in_km/s": 2.84, "highest_sound_speed_in_any_direction_in_km/s": 5.93, "lowest_sound_speed_in_any_direction_in_km/s": 2.38, "acoustic_impedance_of_a_polycrystal_in_MRayl": 51.8, "Debye_temperature_from_the_elastic_constants_in_K": 351, "least_lattice_thermal_conductivity_at_300_K_by_Cahill's_model_in_W/(m_K)": 0.91, "lattice_thermal_conductivity_at_300_K_by_Slack's_formula_in_W/(m_K)": null}, "notes_on_the_results": {"notes": ["Sound, from the elastic constants by the DFT code's LDA: in a polycrystal 5.82 km/s lengthwise and 2.52 in shear, from a bulk modulus of 226 GPa, a shear modulus of 56.5 GPa and a density of 8.91 g/cm³. Its acoustic impedance is 51.8 MRayl.", "The three waves' speeds in km/s are 5.93, 2.48 and 2.38 along a; 5.82, 2.48 and 2.48 along c. Over all directions they range from 2.38 to 5.93.", "Debye temperature: 351 K, from a mean speed of 2.84 km/s, which is over the single crystal's directions and weights the slowest waves most.", "Cahill's model gives 0.91 W/(m K) at 300 K for the conductivity that its lattice would have as a glass, which is roughly the least that it could have.", "In LDA it is a metal, whose electrons carry and scatter heat, so Slack's estimate is left out."]}, "run_times": {"this_calculation": ["LDA relaxation in a fixed cell for the elastic constants, 4 runs (2 atoms, 18,816 k-points, 1 step): 5 to 10 s each on 16 vCPUs (AMD EPYC), summing to 31 s."]}}